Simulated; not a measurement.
{"formula": "ScCl5", "space_group": "P2/m", "property": "band gap", "method": {"name": "HSE06, without phonons or spin–orbit coupling, but for the values that name the coupling", "program": "dft", "known_error": "In our tests on 150 semiconductors to which it gave 1 to 4 eV, HSE06 missed the measured gap by 0.3 eV on average, and was up to about 1 eV too narrow in ionic ones."}, "notes": ["HSE06's band edges were sought on its k-mesh, at points where the ground state's bands lie at or near their edges, and where its own levels pointed to a narrower gap. So a place that symmetry doesn't fix is usually taken from those bands, and is only rough.", "Coordinates of k are in the reciprocal axes of the conventional cell."], "values": {"band_gap_eV": 3.77, "gap_type": "indirect", "valence_top_at": "near k = (0, 0.25, 0)", "conduction_bottom_at": "zone-boundary point k = (0.5, 0, −0.5)", "least_direct_gap_eV": 3.82, "least_direct_gap_at": "zone-boundary point k = (0, 0, 0.5)", "band_gap_with_spin_orbit_eV": 3.73}, "structure": {"cell": {"a": 3.658, "b": 4.992, "c": 9.031, "beta": 93.1}, "sites": [["Sc", "1a", 0, 0, 0], ["Cl", "1b", 0, 0.5, 0], ["Cl", "2m", 0.4756, 0, 0.8131], ["Cl", "2n", 0.0828, 0.5, 0.3967]], "relaxed_in": "r²SCAN+rVV10", "starting_structure": "a calculated one from the Alexandria database"}, "ground_state": {"method": "r²SCAN+rVV10", "program": "dft", "energy_above_hull_meV_per_atom": 65, "band_gap_eV": 2.6, "magnetic_order": "none"}, "notes_on_the_results": {"notes": ["The gap with spin–orbit coupling is HSE06's, less the 0.04 eV that the coupling takes from the gap in r²SCAN on this structure.", "The remaining notes are on the crystal's structure and ground state.", "The crystal's relaxation began in space group Pm with 6 atoms in the primitive cell, and ended within 0.03 Å of the higher symmetry of space group P2/m."]}, "run_times": {"this_property": ["HSE06 single point with band energies (6 atoms, 64 k-points, bands at 3 k-points): 8 s on 16 vCPUs (AMD EPYC).", "r²SCAN single point, 2 runs (6 atoms): 8 s (60 k-points) and 18 s (224 k-points) on 4 vCPUs (Intel Xeon).", "r²SCAN single point with band energies, 3 runs (6 atoms, 60 k-points): from 9 s (bands at 10 k-points) to 21 s (bands at 56 k-points) on 4 vCPUs (Intel Xeon), summing to 50 s.", "r²SCAN+SOC single point with band energies (6 atoms, 60 k-points, with a search for the band edges over many further k-points): 5 s on 16 vCPUs (Intel Xeon).", "Together these used 8.5 vCPU-minutes.", "Of these, the runs added for a study of the band edges with spin–orbit coupling (methods run: r²SCAN, r²SCAN+SOC) used 6.4 vCPU-minutes.", "A calculation may also rest on runs that weren't added for it."]}}